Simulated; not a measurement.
{"formula": "Rb2Ti4O9", "space_group": "C2/m", "property": "spin–orbit splittings at the band edges", "method": {"name": "r²SCAN with spin–orbit coupling", "program": "dft", "known_error": "In our tests on 11 semiconductors with no atom heavier than tellurium, r²SCAN's split-off energies were typically 5% under the measured ones (in Carrier and Wei, arXiv:cond-mat/0403409), while its gaps are usually too narrow, and its spin splittings have had only one test against measurement (Sakano et al., arXiv:1205.3005)."}, "notes": ["The bands, and so the gap, were made self-consistent with spin–orbit coupling, with no atom moved.", "The crystal has an inversion, which with time reversal keeps every level twofold, so no band's spins are split.", "Coordinates of k are in the reciprocal axes of the conventional cell.", "The remaining notes are on the crystal's structure and ground state.", "In a wide-gap oxide of Ti, V, Nb, Ta, Mo or W, the gap in r²SCAN is typically 0 to 15% below the measured edge of absorption, by our tests."], "values": {"r²SCAN_gap_without_the_coupling_eV": 3.55, "r²SCAN_gap_with_the_coupling_eV": 3.55, "valence_top_at": "near k = (1, 0.44, 0)", "conduction_bottom_at": "zone-boundary point k = (1, 0, 0)", "valence_spin_splitting_meV": 0, "valence_spin_splitting_coefficient_α_eV_Å": 0, "conduction_spin_splitting_meV": 0, "conduction_spin_splitting_coefficient_α_eV_Å": 0}, "structure": {"cell": {"a": 19.095, "b": 3.794, "c": 12.07, "beta": 106.6}, "sites": [["Rb", "4i", 0.0205, 0, 0.331], ["Rb", "4i", 0.0839, 0, 0.0825], ["Ti", "4i", 0.2537, 0, 0.8342], ["Ti", "4i", 0.2952, 0, 0.6035], ["Ti", "4i", 0.3347, 0, 0.3756], ["Ti", "4i", 0.373, 0, 0.1394], ["O", "4i", 0.1544, 0, 0.8565], ["O", "4i", 0.1942, 0, 0.6414], ["O", "4i", 0.2305, 0, 0.4217], ["O", "4i", 0.2668, 0, 0.2001], ["O", "4i", 0.3145, 0, 0.9735], ["O", "4i", 0.3348, 0, 0.7565], ["O", "4i", 0.3727, 0, 0.5374], ["O", "4i", 0.4094, 0, 0.3172], ["O", "4i", 0.459, 0, 0.1215]], "relaxed_in": "r²SCAN", "starting_structure": "a calculated one from the Materials Cloud three-dimensional crystals database, as copied in the data set Massive Atomic Diversity"}, "ground_state": {"method": "r²SCAN", "program": "dft", "energy_above_hull_meV_per_atom": 0, "magnetic_order": "none"}, "notes_on_the_results": {"notes": ["Without the coupling, neither edge is a threefold level that lies clear of the other bands, so no split-off energy is given."]}, "run_times": {"this_property": ["r²SCAN+SOC single point with band energies (30 atoms, 24 k-points, with a search for the band edges over many further k-points): 39 s on 16 vCPUs (AMD EPYC)."]}}